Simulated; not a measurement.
{"formula": "Ga2Sn3", "space_group": "R-3c", "property": "orbital make-up of the electronic states", "method": {"name": "r²SCAN, with Löwdin's projections of the states", "program": "our DFT code", "known_error": "In our tests on 61 crystals, our DFT code and VASP agreed within 0.05 eV on a centre and 1 point on a share nine times in ten, but another choice of orbitals often changes a share by 10 to 60% of itself, and typically moves a centre by 0.1 eV, or by 0.3 for an early metal's d and 0.7 for a metal's p."}, "notes": ["Our DFT code projects the states on free atoms' orbitals, made orthogonal by Löwdin's method, and our own script averages over energy, so counts and shares are approximate.", "A shell's centre is the mean energy of the middle 80% of its filled states, over all its element's atoms, and its marks are the means around their 10% and 90% points. Its count includes its share of the bonds, so a formally empty shell has one too.", "Energies are from the Fermi level, and states are counted down to −17 eV. A shell may have gaps between its marks, so its centre is a mean and needn't be a level. Weight in a distant band can pull a mark far out, and the centre too.", "Densities of states are of both spins, and are converged to about 5%, except beside narrow peaks and in dips. Those at the Fermi level are averaged over about 0.1 eV, so beside a steep edge they take in its tail.", "The rest of the states lies in shells that aren't named, such as most elements' outer s, or in no orbital, as between the atoms.", "These states are calculated without spin–orbit coupling, which would split Sn 5p.", "The remaining notes are on the crystal's structure and ground state.", "r²SCAN puts grey tin, the reference for Sn, about 0.1 eV per atom too far below white tin, the metal (against the real difference in Mehl et al., arXiv:2010.07168). So a metal's formation energy can be about 0.1 eV too high for each Sn atom, as our fit to measured intermetallics also finds, with a wide scatter. That changes its energy above the hull only where elemental Sn is a competing phase."], "values": {"filled_shells": {"Ga 4s": {"electrons_per_atom": 1.3, "centre_eV": -5.89, "lower_mark_eV": -9.8, "upper_mark_eV": -1.4}, "Ga 4p": {"electrons_per_atom": 2.0, "centre_eV": -3.99, "lower_mark_eV": -9.0, "upper_mark_eV": -0.8}, "Sn 5s": {"electrons_per_atom": 1.5, "centre_eV": -6.61, "lower_mark_eV": -10.1, "upper_mark_eV": -1.8}, "Sn 5p": {"electrons_per_atom": 2.2, "centre_eV": -3.32, "lower_mark_eV": -8.5, "upper_mark_eV": -0.5}}, "states_at_the_fermi_level_per_eV_per_atom": 0.54, "mean_states_per_eV_per_atom_in_ranges_from_the_fermi_level": {"−1.5 to 0 eV": 0.45, "−0.3 to 0 eV": 0.46, "0 to 0.3 eV": 0.46, "0 to 1.5 eV": 0.49}, "shares_at_the_fermi_level_percent": {"Sn 5p": 56, "Ga 4p": 22, "Sn 5s": 10, "Ga 4s": 9, "the rest": 3}, "states_at_the_fermi_level_per_eV_per_atom_of_its_element": {"Ga 4s": 0.12, "Ga 4p": 0.3, "Sn 5s": 0.095, "Sn 5p": 0.5}}, "structure": {"cell": {"a": 7.505, "c": 15.206}, "sites": [["Ga", "12c", 0, 0, 0.0907], ["Sn", "18e", 0.2571, 0, 0.25]], "relaxed_in": "r²SCAN", "starting_structure": "a calculated one from the Alexandria database"}, "ground_state": {"method": "r²SCAN", "program": "our DFT code", "energy_above_hull_meV_per_atom": 215, "magnetic_order": "none"}, "notes_on_the_results": {"notes": ["Within 1.5 eV of the Fermi level the density of states, per eV and atom and averaged over about 0.1 eV, is highest (0.57) at +0.55 eV. Within 1.5 eV of the Fermi level it is lowest (0.39) at −0.65 eV."]}, "run_times": {"this_property": ["Our DFT code, r²SCAN single point with density of states (10 atoms, 6×6×6 k-mesh, 11×11×11 k-mesh for the density of states): 14 s on 16 vCPUs (AMD EPYC)."]}}